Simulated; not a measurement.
{"formula": "KAc2TaO6", "space_group": "C2/m", "property": "electric field gradients and quadrupole couplings", "method": {"name": "r²SCAN", "program": "dft", "known_error": "In our tests on 74 crystals, 83 quadrupole couplings of various elements lay typically 10% from the measured ones, and within 25% four times in five, though small ones can be far off."}, "notes": ["The gradients are for atoms at rest. Vzz is the tensor's principal value of largest size. A coupling is the size of eQVzz/h, for the isotope's tabulated quadrupole moment Q (Stone, IAEA, INDC(NDS)-0833, 2021). A site's number counts its element's sites in the structure's order.", "Spin–orbit coupling is left out, which can move the gradients at and beside Ta. In our tests it moved some heavy elements' by next to nothing, and Bi's in Bi₂Se₃ by over half.", "We haven't compared a gradient at Ac1 and Ac2 with measurement, so the known error doesn't cover it.", "The remaining notes are on the crystal's structure and ground state.", "In a wide-gap oxide of Ti, V, Nb, Ta, Mo or W, the gap in r²SCAN is typically 0 to 15% below the measured edge of absorption, by our tests."], "values": {"sites": {"K": {"Vzz_1e21_V_per_m2": 1.81, "asymmetry": 0.58, "Vzz_axis": "at 85° to its shortest bond (to O)", "isotope": "39K", "quadrupole_coupling_size_MHz": 2.65, "highest_NQR_line_MHz": 1.4}, "Ac1": {"Vzz_1e21_V_per_m2": 11.9, "asymmetry": 0.06}, "Ac2": {"Vzz_1e21_V_per_m2": 19.4, "asymmetry": 0.23}, "Ta": {"Vzz_1e21_V_per_m2": 23.0, "asymmetry": 0.06, "isotope": "181Ta", "quadrupole_coupling_size_MHz": 1764, "highest_NQR_line_MHz": 378}, "O1": {"Vzz_1e21_V_per_m2": 0.58, "asymmetry": 0.68, "isotope": "17O", "quadrupole_coupling_size_MHz": 0.356, "highest_NQR_line_MHz": 0.099}, "O2": {"Vzz_1e21_V_per_m2": -0.89, "asymmetry": 0.24, "isotope": "17O", "quadrupole_coupling_size_MHz": 0.554, "highest_NQR_line_MHz": 0.164}, "O3": {"Vzz_1e21_V_per_m2": 2.53, "asymmetry": 0.78, "isotope": "17O", "quadrupole_coupling_size_MHz": 1.57, "highest_NQR_line_MHz": 0.43}, "O4": {"Vzz_1e21_V_per_m2": -2.57, "asymmetry": 0.65, "isotope": "17O", "quadrupole_coupling_size_MHz": 1.59, "highest_NQR_line_MHz": 0.446}}}, "structure": {"cell": {"a": 13.072, "b": 5.936, "c": 9.115, "beta": 106.22}, "sites": [["K", "4i", 0.1145, 0, 0.486], ["Ac", "4i", 0.1302, 0, 0.9263], ["Ac", "4i", 0.4091, 0, 0.7869], ["Ta", "4i", 0.3402, 0, 0.2976], ["O", "4g", 0, 0.2534, 0], ["O", "4i", 0.3185, 0, 0.4883], ["O", "8j", 0.0512, 0.2747, 0.7018], ["O", "8j", 0.2397, 0.2253, 0.1728]], "relaxed_in": "r²SCAN", "starting_structure": "a guess, made by putting other elements into another crystal's structure, and relaxing or resizing it with learned potentials"}, "ground_state": {"method": "r²SCAN", "program": "dft", "energy_above_hull_meV_per_atom": 0, "magnetic_order": "none"}, "run_times": {"this_property": ["r²SCAN single point with electric field gradients (20 atoms, 128 k-points): 9 s on 16 vCPUs (AMD EPYC)."]}}